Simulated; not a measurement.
{"formula": "LaMo2O6", "space_group": "P2_1", "property": "magnetic ordering temperature, exchange couplings and magnons", "method": {"name": "r²SCAN+U (U = 2.7 eV on Mo) fit to collinear orders' energies, with a classical Monte Carlo", "program": "The DFT code and UppASD 6.0.2", "known_error": "On oxides and fluorides with a U it was mostly too low, and came within a quarter of the measured ordering temperature for 7 of 9 in our first test but only 1 of 11 in a second, where it gave 0.1 to 2 times the measured one, and it was far too high for a ferromagnetic iodide."}, "notes": ["These values belong to the calculated collinear order, which may well not be the real one, and another order would have others.", "The couplings are from the energies of collinear orders, with the relaxed crystal held. 22 runs were made, in cells of up to 72 atoms. The k-meshes have 12 to 24 points.", "The model leaves out anisotropy, which can hold a collinear order against a small gain.", "The Curie–Weiss temperature is much rougher than an ordering temperature, and can have the wrong sign where couplings compete.", "A coupling's neighbours are the number of such pairs that an atom of its first site has, on average.", "With a U the couplings and magnons may still be too strong. Classical spins order too low, which can hide that in the temperature.", "An element's sites are numbered as they come in the structure.", "The remaining notes are on the crystal's structure and ground state.", "The gap in r²SCAN+U may be too narrow, but a U on Mo or W can also open a gap in a crystal that is really a metal.", "r²SCAN+U can choose the wrong magnetic order, or give one to a crystal that really has none.", "With a U, an order of the d orbitals can distort a crystal far more than it really does."], "caution": "The crystal's structure or ground state is in some doubt; see the notes after the results.", "values": {"neel_temperature_K": null, "mean_field_temperature_K": null, "curie_weiss_temperature_K": 92, "model_keeps_the_order": false, "magnon_bandwidth_meV": null, "mean_spins_with_what_they_induce_μB": {"Mo1": 2.0, "Mo2": 1.0}, "chief_couplings": [{"pair": "Mo1–Mo2", "distance_Å": 3.05, "neighbours": 1, "spins": "parallel", "J_meV": 16.4}, {"pair": "Mo1–Mo2", "distance_Å": 3.1, "neighbours": 1, "spins": "parallel", "J_meV": 14.8}, {"pair": "Mo1–Mo2", "distance_Å": 3.1, "neighbours": 1, "spins": "opposed", "J_meV": -7.1}, {"pair": "Mo1–Mo2", "distance_Å": 5.96, "neighbours": 2, "spins": "half opposed", "J_meV": 0.3}, {"pair": "Mo2–Mo2", "distance_Å": 5.1, "neighbours": 2, "spins": "opposed", "J_meV": 0.37}, {"pair": "Mo2–Mo2", "distance_Å": 5.41, "neighbours": 2, "spins": "parallel", "J_meV": 0.6}, {"pair": "Mo1–Mo1", "distance_Å": 5.22, "neighbours": 2, "spins": "opposed", "J_meV": 0.6}, {"pair": "Mo1–Mo1", "distance_Å": 5.37, "neighbours": 2, "spins": "parallel", "J_meV": 0.8}, {"pair": "Mo1–Mo1", "distance_Å": 5.41, "neighbours": 2, "spins": "opposed", "J_meV": 0.7}]}, "structure": {"cell": {"a": 5.104, "b": 9.435, "c": 5.221, "beta": 91.21}, "sites": [["La", "2a", 0.0082, 0, 0.2521], ["Mo", "2a", 0.4919, 0.3441, 0.2457], ["Mo", "2a", 0.4941, 0.6677, 0.254], ["O", "2a", 0.2774, 0.32, 0.9374], ["O", "2a", 0.283, 0.0019, 0.8629], ["O", "2a", 0.2833, 0.5149, 0.3884], ["O", "2a", 0.2835, 0.1922, 0.4489], ["O", "2a", 0.295, 0.8241, 0.419], ["O", "2a", 0.3056, 0.6807, 0.9415]], "relaxed_in": "r²SCAN+U (U = 2.7 eV on Mo)", "starting_structure": "a calculated one from the Alexandria database"}, "ground_state": {"method": "r²SCAN+U", "program": "dft", "energy_above_hull_meV_per_atom": 71, "magnetic_order": "antiferromagnetic"}, "notes_on_the_results": {"notes": ["They are fitted to E = −Σ J e·e over pairs of unit vectors, so a positive J favours parallel spins. There are 16 couplings, out to 6.0 Å, which take in those of longer bonds. Of the couplings, 6 are too small to tell from none, and taken as none. The fit misses the energies by 0.20 meV per spin, where those energies span 38 meV per spin.", "All of one atom's couplings add up to: Mo1 +37.2, Mo2 +38.7 meV. In such a sum each counts as positive where it favours this order. In the model, parallel spins lie 5.1 meV per spin above this order, with the structure held.", "Cooled in UppASD, the model ends in another collinear order, 0.43 meV per spin below this order. That gain is 2.2% of the cooled state's energy. In that state the Mo2–Mo2 pairs at 5.10 Å that are opposed in this order have a mean cosine of +1.00, and the Mo1–Mo2 pairs at 5.96 Å that are opposed in this order have a mean cosine of +1.00.", "In a classical Monte Carlo (UppASD) the cooled state orders at 62 K, against 150 K in mean field. Since that state isn't the collinear order that was calculated, neither of its temperatures is given as a value.", "With the same couplings, quantum spins that all had one S would have mean-field and Curie–Weiss temperatures (S + 1)/S times as large as these classical ones. But the model's moments differ in size, and if the real spins do too, no such factor holds.", "The remaining notes are on the crystal's structure and ground state.", "The crystal's relaxation began in space group P-31m with 9 atoms in the primitive cell, and didn't keep that symmetry.", "Against the structure on which the magnetic orders were first compared, the lowest one's relaxation shifts atoms by up to 0.11 Å.", "A U works against bonds between atoms of Mo or W, and favours moments in their place: in our tests with r²SCAN, it removed the pairs of MoO₂'s measured structure, and took the real La₂Mo₂O₇ from 9 to 67 meV per atom above the hull. Here such atoms have moments and lie near enough to bond, so those moments, the structure and any gap may be false, and the crystal may seem more stable than it is."]}, "run_times": {"this_property": ["r²SCAN+U single point, 22 runs (spin-polarised): from 16 s (36 atoms, 24 k-points) to 89 s (72 atoms, 12 k-points) on 16 vCPUs (AMD EPYC), summing to 17 min.", "UppASD, classical Heisenberg Monte Carlo temperature scan with the model's ground state (8 spins and 40 couplings per cell, supercells of some thousands of spins): 35 s on 16 vCPUs (AMD EPYC).", "Together these used 4.6 vCPU-hours."]}}